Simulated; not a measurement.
{"formula": "SiO2", "space_group": "P4_32_12", "property": "elastic stiffness", "method": {"name": "r²SCAN, from the stresses under small strains with the atoms relaxed, at 0 K", "program": "dft", "known_error": "In our tests of r²SCAN on semiconductors and insulators without moments, the bulk modulus was typically 6% from the measured one (167 crystals), and the shear modulus 4%, mostly too high (57)."}, "notes": ["The remaining notes are on the crystal's structure and ground state.", "A real form can lie above another if it is made at high pressure or temperature. DFT can also misrank two forms, as r²SCAN puts rutile above anatase, and hcp Co above bcc.", "The gap in r²SCAN is typically 20 to 30% too narrow, by our tests."], "caution": "Some of these results are doubtful; see the notes after them.", "structure": {"cell": {"a": 7.527, "c": 8.645}, "sites": [["Si", "4a", 0.085, 0.085, 0], ["Si", "8b", 0.1194, 0.6749, 0.999], ["O", "8b", 0.0576, 0.3753, 0.404], ["O", "8b", 0.1191, 0.8836, 0.4521], ["O", "8b", 0.1359, 0.2057, 0.1469]], "relaxed_in": "r²SCAN", "starting_structure": "a measured one from the Crystallography Open Database"}, "values": {"bulk_modulus_GPa": null, "shear_modulus_GPa": null, "young_modulus_GPa": null, "poisson_ratio": null, "elastically_stable": null, "elastic_constants_GPa": null, "density_g_per_cm3": 2.44}, "measured": ["Measured on SiO2 (amorphous, fused quartz glass): density 2.2 g/cm³ (293 K).", "Measured on SiO2 (hexagonal): density 2650 kg/m³ (298 K).", "Measured on SiO2 (phase not stated): density 2.65 g/cm³ (crystalline)."], "ground_state": {"method": "r²SCAN", "program": "dft", "energy_above_hull_meV_per_atom": 11, "magnetic_order": "none"}, "notes_on_the_results": {"notes": ["A strain of about 1% moves atoms by up to 0.28 Å, too far for the stresses to be taken as linear in it, so there are no reliable elastic constants. The crystal is very soft along that motion, or unstable. Atoms of the site O3, counting that element's sites in the structure's order, move furthest, one of them roughly along [1−11], under the strain ε₂ = −1%, ε₅ = +1.5% (x along a and y in the plane of a and b).", "A linear fit to the stresses all the same gives, in GPa, C₁₁ = 61.2, C₁₂ = 113, C₁₃ = 11.4, C₃₃ = 14.6, C₄₄ = 20.7, C₆₆ = 32.4 (atoms relaxed under strains of about 1%, x along a and y in the plane of a and b). By those the crystal would be mechanically unstable. These numbers may be far off, and don't count as results.", "The remaining notes are on the crystal's structure and ground state.", "The crystal lies 11 meV per atom above another structure of this formula, a measured one (COD 9005017) in space group P3_221."]}, "run_times": {"this_property": ["r²SCAN relaxation in a fixed cell for the elastic constants, 4 runs (36 atoms, 36 k-points): from 70 s (5 steps) to 4.8 min (18 steps) on 16 vCPUs (AMD EPYC), summing to 9.8 min."]}}